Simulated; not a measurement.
{"formula": "MnHfBr6", "space_group": "P-31c", "property": "orbital make-up of the electronic states", "method": {"name": "r²SCAN+U+rVV10 (U = 1.7 eV on Mn), with Löwdin's projections of the states", "program": "our DFT code", "known_error": "In our tests on eleven compounds of Cr to Ni, VASP's U, which acts on other orbitals than our DFT code's, gave the d states 1 to 9 points more of the valence edge, in one made the lowest empty state another band's, and moved the d states' centre up by up to 0.4 eV and the anion's p down by up to 0.6 in the five where those were compared, while another choice of orbitals often changes a share by 10 to 60% of itself."}, "notes": ["Our DFT code projects the states on free atoms' orbitals, made orthogonal by Löwdin's method, and our own script averages over energy, so counts and shares are approximate.", "A shell's centre is the mean energy of the middle 80% of its filled states, over all its element's atoms, and its marks are the means around their 10% and 90% points. Its count includes its share of the bonds, so a formally empty shell has one too.", "Energies are from the valence-band top, and states are counted down to −12 eV, or −17 for Hf 5d and Br 4p. A shell may have gaps between its marks, so its centre is a mean and needn't be a level. Weight in a distant band can pull a mark far out, and the centre too.", "The U lowers the filled states of the shell that it acts on and raises the empty ones, so these figures depend on its size.", "The shares of the highest filled and the lowest empty state are means over any states that are degenerate with them. Those within 0.3 eV can differ, since a flatter band nearby can outweigh that state.", "The rest of the states lies in shells that aren't named, such as most elements' outer s, or in no orbital, as between the atoms. Most metals' empty p shells aren't projected on, so their neighbours' counts and shares take in part of that weight.", "These states are calculated without spin–orbit coupling, which would split Br 4p and Hf 5d.", "The remaining notes are on the crystal's structure and ground state.", "In our tests on five chlorides and bromides, the gap in r²SCAN with a U was up to 1.5 eV too narrow.", "r²SCAN+U+rVV10 can choose the wrong magnetic order, or give one to a crystal that really has none."], "values": {"filled_shells": {"Mn 3d": {"electrons_per_atom": 5.2, "centre_eV": -3.05, "lower_mark_eV": -3.9, "upper_mark_eV": -0.9}, "Hf 5d": {"electrons_per_atom": 2.5, "centre_eV": null, "lower_mark_eV": null, "upper_mark_eV": -1.5}, "Br 4p": {"electrons_per_atom": 5.4, "centre_eV": -1.95, "lower_mark_eV": -3.6, "upper_mark_eV": -0.6}}, "shares_within_0.3_eV_of_the_valence_band_top_percent": {"Br 4p": 77, "Mn 3d": 21, "Hf 5d": 1, "the rest": 1}, "shares_within_0.3_eV_of_the_conduction_band_bottom_percent": {"Hf 5d": 73, "Br 4p": 15, "Mn 3d": 4, "the rest": 8}, "shares_of_the_highest_filled_state_percent": {"Br 4p": 79, "Mn 3d": 20, "Hf 5d": 1, "the rest": 1}, "shares_of_the_lowest_empty_state_percent": {"Hf 5d": 72, "Br 4p": 14, "Mn 3d": 6, "the rest": 8}}, "structure": {"cell": {"a": 6.648, "c": 12.437}, "sites": [["Mn", "2a", 0, 0, 0.25], ["Hf", "2c", "1/3", "2/3", 0.25], ["Br", "12i", 0.0189, 0.3418, 0.1277]], "relaxed_in": "r²SCAN+U+rVV10 (U = 1.7 eV on Mn)", "starting_structure": "a calculated one, made by putting other elements into a structure from the Materials Project or the Crystallography Open Database and relaxing it with the learned potential PET-OMat"}, "ground_state": {"method": "r²SCAN+U+rVV10", "program": "our DFT code", "energy_above_hull_meV_per_atom": 0, "magnetic_order": "antiferromagnetic"}, "notes_on_the_results": {"notes": ["Part of Hf 5d lies far down, among the s bands, which pull its lower mark down to −12.2 eV, and can pull its centre too, which comes out at −3.52 eV, so neither is given as a value."]}, "run_times": {"this_property": ["Our DFT code, r²SCAN+U+rVV10 single point with density of states (16 atoms, 75 k-points, 500-point k-mesh for the density of states, spin-polarised): 92 s on 16 vCPUs (AMD EPYC)."]}}